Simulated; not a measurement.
{"formula": "HoPdZn", "space_group": "P-62m", "property": "Bader charges", "method": {"name": "r²SCAN, with Bader's analysis of the density", "program": "our DFT code", "known_error": "In our tests on ten compounds of lanthanides with 4f in the core, our DFT code's charge on the lanthanide was 0.03 to 0.08 e higher than VASP's, and no other element's differed by more."}, "notes": ["Sites are numbered by element in the order of the structure's list, and are given only where an element's atoms differ by 0.05 e or more.", "A Bader charge is not an oxidation state: in a salt it's usually smaller, and in an alloy it also counts how the atoms share the space.", "Our own script averages the atoms' charges, and gives any maximum of the density on a bond between two like atoms of a non-metal or metalloid to those atoms.", "Electrons between the atoms, as in an electride, count as an atom's unless the density has a maximum there.", "The remaining notes are on the crystal's structure and ground state.", "A real form can lie above another if it is made at high pressure or temperature. DFT can also misrank two forms, as r²SCAN puts rutile above anatase, and hcp Co above bcc.", "Ho is calculated as trivalent, with its 4f electrons held in the core, so their moment and levels are left out. Its PAW file is pslibrary's, regenerated with an added f projector that was set by agreement with VASP."], "caution": "The crystal's structure or ground state is in some doubt; see the notes after the results.", "structure": {"cell": {"a": 7.216, "c": 3.809}, "sites": [["Ho", "3f", 0.4049, 0, 0], ["Pd", "1a", 0, 0, 0], ["Pd", "2d", "1/3", "2/3", 0.5], ["Zn", "3g", 0.7491, 0, 0.5]], "relaxed_in": "r²SCAN", "starting_structure": "a calculated one from the Materials Project"}, "values": {"mean_charges_e": {"Ho": 1.57, "Pd": -1.39, "Zn": -0.19}, "charges_of_unlike_sites_e": {"Pd1": -1.16, "Pd2": -1.5}, "mean_basin_volumes_Å3": {"Ho": 16.3, "Pd": 23.6, "Zn": 17.3}}, "ground_state": {"method": "r²SCAN", "program": "our DFT code", "energy_above_hull_meV_per_atom": 13, "magnetic_order_without_4f_moments": "none"}, "notes_on_the_results": {"notes": ["The remaining notes are on the crystal's structure and ground state.", "The crystal lies 13 meV per atom above another structure of this formula, one built by analogy with a form of YPdZn, in space group Pnma."]}, "run_times": {"this_property": ["Our DFT code, r²SCAN single point with Bader charges (9 atoms, 637 k-points): 41 s on 4 vCPUs (AMD EPYC)."]}}